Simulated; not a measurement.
{"formula": "EuNpO4(OH)·H2O", "space_group": "P-1", "property": "orbital make-up of the electronic states", "method": {"name": "r²SCAN, with Löwdin's projections of the states", "program": "our DFT code", "known_error": "In our tests on 61 crystals, our DFT code and VASP agreed within 0.05 eV on a centre and 1 point on a share nine times in ten, but another choice of orbitals often changes a share by 10 to 60% of itself, and typically moves a centre by 0.1 eV, or by 0.3 for an early metal's d and 0.7 for a metal's p."}, "notes": ["Our DFT code projects the states on free atoms' orbitals, made orthogonal by Löwdin's method, and our own script averages over energy, so counts and shares are approximate.", "A shell's centre is the mean energy of the middle 80% of its filled states, over all its element's atoms, and its marks are the means around their 10% and 90% points. Its count includes its share of the bonds, so a formally empty shell has one too.", "What a shell has below the lowest energy that is counted, as in the 2s bands of N, O and F, is left out, so its count can be short.", "Energies are from the Fermi level, and states are counted down to −12 eV. A shell may have gaps between its marks, so its centre is a mean and needn't be a level. Weight in a distant band can pull a mark far out, and the centre too.", "In reality the 5f states of Np are much changed by spin–orbit coupling and by correlation, which are left out, so their figures are only a rough guide.", "Densities of states are of both spins, and are converged to about 5%, except beside narrow peaks and in dips. Those at the Fermi level are averaged over about 0.1 eV, so beside a steep edge they take in its tail.", "The rest of the states lies in shells that aren't named, such as most elements' outer s, or in no orbital, as between the atoms. Most metals' empty p shells aren't projected on, so their neighbours' counts and shares take in part of that weight.", "The d shells of Eu and Np are wide enough to take in part of the neighbours' states, so their weight in the filled states and at the Fermi level can be too high.", "These states are calculated without spin–orbit coupling, which would split Eu 4f.", "The remaining notes are on the crystal's structure and ground state.", "r²SCAN can make the volume of a compound of divalent Eu 5% too small. It also binds trivalent Eu too weakly, by about 0.6 eV for each Eu atom beyond its usual error, in our test against measurement.", "A partly filled 5f shell has several states in r²SCAN, and a calculation can end in one that is up to 0.1 eV per atom above the lowest, with another gap and another ranking of the magnetic orders.", "The ground state's moments on neptunium are the spins alone, without the orbital moments that spin–orbit coupling brings. The real moments on neptunium, and their order, may be quite different, or they may vanish.", "r²SCAN can give a metal moments that are too large, or that the real one lacks, and can choose the wrong order."], "caution": "The crystal's structure or ground state is in some doubt; see the notes after the results.", "structure": {"cell": {"a": 6.758, "b": 6.65, "c": 6.542, "alpha": 86.85, "beta": 65.9, "gamma": 71.66}, "sites": [["Eu", "2i", 0.1724, 0.4902, 0.1795], ["Np", "1a", 0, 0, 0], ["Np", "1h", 0.5, 0.5, 0.5], ["O", "2i", 0.0725, 0.2674, 0.9868], ["O", "2i", 0.1925, 0.4913, 0.5452], ["O", "2i", 0.1788, 0.8559, 0.1541], ["O", "2i", 0.3155, 0.869, 0.6435], ["O", "2i", 0.3485, 0.1259, 0.2533], ["O", "2i", 0.4594, 0.4653, 0.8063], ["H", "2i", 0.2883, 0.9657, 0.5341], ["H", "2i", 0.3408, -0.0005, 0.1911], ["H", "2i", 0.488, 0.0975, 0.2811]], "relaxed_in": "r²SCAN", "starting_structure": "a guess, made by putting other elements into another crystal's structure, and relaxing or resizing it with learned potentials"}, "values": {"filled_shells": {"Eu 5d": {"electrons_per_atom": 1.0, "centre_eV": -3.59, "lower_mark_eV": -5.1, "upper_mark_eV": -1.8}, "Eu 4f": {"electrons_per_atom": 6.2, "centre_eV": -1.17, "lower_mark_eV": -2.0, "upper_mark_eV": -0.7}, "Np 6d": {"electrons_per_atom": 1.6, "centre_eV": -4.0, "lower_mark_eV": -5.6, "upper_mark_eV": -2.7}, "Np 5f": {"electrons_per_atom": 3.7, "centre_eV": -2.07, "lower_mark_eV": -3.8, "upper_mark_eV": -0.1}, "O 2p": {"electrons_per_atom": 4.6, "centre_eV": -3.33, "lower_mark_eV": -6.2, "upper_mark_eV": -1.7}, "H 1s": {"electrons_per_atom": 0.3, "centre_eV": -7.63, "lower_mark_eV": -8.9, "upper_mark_eV": -4.9}}, "states_at_the_fermi_level_per_eV_per_atom": 0.54, "mean_states_per_eV_per_atom_in_ranges_from_the_fermi_level": {"−1.5 to 0 eV": 0.48, "−0.3 to 0 eV": 0.31, "0 to 0.3 eV": 0.3, "0 to 1.5 eV": 0.06}, "shares_at_the_fermi_level_percent": {"Eu 4f": 53, "Np 5f": 43, "O 2p": 3, "the rest": 1}, "states_at_the_fermi_level_per_eV_per_atom_of_its_element": {"Eu 5d": 0.023, "Eu 4f": 3.14, "Np 6d": 0.004, "Np 5f": 2.53, "O 2p": 0.033, "H 1s": 0.0}}, "ground_state": {"method": "r²SCAN", "program": "our DFT code", "energy_above_hull_meV_per_atom": 0, "magnetic_order": "ferrimagnetic", "kind_of_order_is_decided_in_this_method": false}, "notes_on_the_results": {"notes": ["Within 1.5 eV of the Fermi level the density of states, per eV and atom and averaged over about 0.1 eV, is highest (1.12) at the lower end of that range. Unaveraged, it is under 0.002, as in a gap or a very light band, from about +0.12 to +1.63 eV.", "The remaining notes are on the crystal's structure and ground state.", "Its Eu has a moment of about 6 μB, which marks it as trivalent, or nearly so. The real trivalent ion has no moment in its ground state, since its orbital moment, which is left out here, cancels its spin. r²SCAN also puts its one empty majority-spin 4f level at or just above the Fermi level, which closes any real gap or makes it far too narrow.", "The magnetic order is undecided, since the lowest states are too close to rank with confidence.", "The ground state's Fermi level lies about 0.1 eV below a gap of about 1.5 eV, with 2 holes between them for every 22 atoms. r²SCAN puts europium's filled 4f states too high, which often closes a gap, and then makes its magnetic order unreliable. In that functional the crystal's electrons nearly fill whole bands, so the real one may well be a semiconductor. r²SCAN puts the filled 5f levels of neptunium too high and the empty ones too low, which can close a gap, and then makes its magnetic order unreliable. Such salts are usually insulators, so the real crystal may well have a gap."]}, "run_times": {"this_property": ["Our DFT code, r²SCAN single point with density of states (22 atoms, 6×6×6 k-mesh, 11×11×11 k-mesh for the density of states, spin-polarised): 9.5 min on 32 vCPUs (Intel Xeon)."]}}